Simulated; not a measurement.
{"formula": "Ba3Pt2", "space_group": "R-3m", "property": "one free layer's structure and bands, and the energy to peel it off the crystal", "method": {"name": "r²SCAN+rVV10", "program": "dft", "known_error": "Layers with moments or a Hubbard U are all but untested against measurement, and in our tests of r²SCAN+rVV10 on others its exfoliation energies lay within the wide scatter of measurements for three crystals and 35% under the one measurement for a fourth, and of gapless layers only graphene has been compared, whose work function it put 0.3 eV too low."}, "notes": ["The layer's values leave out spin–orbit coupling.", "r²SCAN can give a metal moments that the real one lacks, so the layer's may be false, and so may the bands that it has with them.", "The layer was relaxed with about 14 Å of vacuum between its images, keeping its symmetry, and wasn't tested for distortions or unstable vibrations. Its cell is converged to about 0.3% by its stress, with any steps made between relaxations in fixed cells.", "The space group and the ground state are the bulk crystal's, as are the sizes of the errors in the later notes, though their warnings about the method hold for the layer too."], "caution": "Some of these results are doubtful; see the notes after them.", "structure": {"free_layer": {"layer_group_in_its_standard_setting": "p-3m1", "cell": {"a": 4.549, "b": 4.549, "gamma": 120.0}, "columns": ["element", "x", "y", "height_Å"], "atoms": [["Ba", 0.3333, 0.6667, -3.411], ["Ba", 0.0, 0.0, 0.0], ["Ba", 0.6667, 0.3333, 3.411], ["Pt", 0.6667, 0.3333, -1.879], ["Pt", 0.3333, 0.6667, 1.879]], "relaxed_in": "r²SCAN+rVV10"}, "bulk_crystal": {"cell": {"a": 4.519, "c": 33.734}, "sites": [["Ba", "3a", 0, 0, 0], ["Ba", "6c", 0, 0, 0.2301], ["Pt", "6c", 0, 0, 0.3892]], "relaxed_in": "r²SCAN+rVV10", "starting_structure": "a calculated one from the Alexandria database"}}, "values": {"exfoliation_energy_meV_per_Å2": 34.4, "exfoliation_energy_meV_per_atom": 122, "exfoliation_energy_from_a_better_stacking_meV_per_Å2": 35.2, "layer_band_gap_eV": 0.0, "layer_states_at_fermi_level_per_eV_per_atom": 0.48, "layer_work_function_eV": 2.65, "layer_magnetic_order": "ferromagnetic", "layer_net_moment_μB_per_formula_unit": 0.54, "layer_thickness_between_outermost_nuclei_Å": 6.82, "layer_strain_when_freed_percent": 0.7, "layer_spacing_in_the_crystal_Å": 11.24, "shortest_contact_between_layers_Å": 5.01}, "ground_state": {"method": "r²SCAN+rVV10", "program": "dft", "energy_above_hull_meV_per_atom": 47, "magnetic_order": "none"}, "notes_on_the_results": {"notes": ["Those differ slightly, which adds to the error of any difference between the runs, and can by itself fail a check.", "By an estimate from runs of rigid layers, the crystal would gain 0.8 meV/Å² by sliding its layers to another stacking.", "Unlike the crystal, the free layer has moments, from a start with parallel spins, which alone was tried.", "The shortest contact between the crystal's layers is Ba–Ba, which may be partly a chemical bond, unlike those in the van der Waals crystals of our tests.", "The remaining notes are on the crystal's structure and ground state.", "The crystal lies 47 meV per atom above another structure of this formula, one built by analogy with a form of Sr₃Pt₂, in space group R-3."]}, "run_times": {"this_property": ["r²SCAN+rVV10 single point, 4 runs (5 atoms, 864 k-points): 12 to 37 s each on 4 vCPUs, summing to 1.7 min.", "r²SCAN+rVV10 single point (5 atoms, 864 k-points): 20 s on 16 vCPUs (AMD EPYC).", "r²SCAN+rVV10 single point, 4 runs (5 atoms, 144 k-points, cell with vacuum): from 23 s to 67 s (spin-polarised) on 4 vCPUs, summing to 3.6 min.", "r²SCAN+rVV10 relaxation in a fixed cell, 3 runs (5 atoms, 144 k-points, spin-polarised, cell with vacuum, 4 steps): 43 to 58 s each on 16 vCPUs, summing to 2.6 min.", "r²SCAN+rVV10 single point with band energies (5 atoms, 144 k-points, bands at 111 k-points, spin-polarised, cell with vacuum): 32 s on 16 vCPUs (AMD EPYC).", "Together these used 77 vCPU-minutes."]}}